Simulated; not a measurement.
{"material": "amorphous SiO₂/largely crystalline HfO₂ with an oxide layer of 75% Sc and 25% La", "family": "dipole layers between amorphous silica and largely crystalline hafnia", "design": {"dopant": "La", "codopant": "Sc", "share": 75}, "added_cations_1e14_per_cm2": {"La": 1.81, "Sc": 5.44}, "method": "Learned potentials made this structure. NEP89 quenched the two films, and PET-MAD relaxed them, and then, with every mass set to 25 u, melted the middle of the stack at 5000 K, held it at 3200 K for 4.5 ps, cooled it to 1400 K in 9 ps and then to 100 K, and relaxed it. r²SCAN at 500 eV (PAW, Γ point, dipole correction) then relaxed it for up to 12 steps, towards 0.12 eV/Å. Atoms tagged 0 stayed where the potentials put them, and those tagged 2 moved as one body. The undoped stacks' and crystalline oxides' values were calculated beforehand in the DFT code, with the same PAW files. A threshold shift is the vacuum step of a blank, which is the same stack with a layer of HfO₂, less this stack's.", "check_against_measurements": "This method missed its check: for six elements, differences between mean shifts were 0.32 V off, where 0.25 was allowed and predicting no change gives 0.44. That supports a large change's direction, and not its size. The other quantities are unchecked. Measured with Sc alone, in other stacks: −0.05 V for a whole film of its oxide, with fixed charge taken out (Adachi et al., ECS Transactions 11(4), 157, 2007).", "limits": "There is no silicon channel, gate metal or fixed charge, and the layer was put at the interface by hand. The potentials have no explicit long-range electrostatics. PET-MAD's energies favour large dipoles more than r²SCAN's do, so it probably exaggerates differences between layers. The slab's free faces can set its gap. The melt's height is fixed by an assumed volume for each oxide, which the added thickness mostly repeats.", "note": "This is one small glass. Its step scatters from glass to glass by 0.6 to 1.2 V, depending on the layer, so only the mean of many is a prediction. A state's shares are as the DFT code divides it among the atoms, and another division would give other shares.", "zero_of_the_shifts": "The blank only adds HfO₂ to HfO₂, which should shift nothing, yet its vacuum step lies 0.26 ± 0.05 V from that of the stack with no layer, for an unknown cause. So the zero of these shifts is unsure by about that much, and those from the blank were mostly more negative than the measured ones.", "threshold_shift_of_all_cells_V": {"mean": -0.344, "standard_error": 0.061, "cells": 128, "mean_from_the_stack_with_no_layer": -0.079}, "r2SCAN": {"vacuum_step_hafnia_less_silica_eV": -0.413, "slab_gap_eV": 3.822, "highest_filled_state_shares": {"O": 0.93, "Si": 0.0, "Hf": 0.03, "Sc": 0.03, "La": 0.0}, "lowest_empty_state_shares": {"O": 0.22, "Si": 0.03, "Hf": 0.0, "Sc": 0.04, "La": 0.71}, "threshold_shift_V": -1.289, "largest_force_left_eV_per_angstrom": 0.431, "dopants": {"La": {"effective_coordination_number": 4.06, "oxygen_bond_angstrom": 2.372, "share_of_its_oxygens_on_Si": 0.5, "share_of_its_oxygens_on_Hf": 0.4}, "Sc": {"effective_coordination_number": 4.77, "oxygen_bond_angstrom": 2.069, "share_of_its_oxygens_on_Si": 0.38, "share_of_its_oxygens_on_Hf": 0.62}}, "Si_O_Si_bridges": 43, "oxygens_on_one_Si": 10, "O_O_bonds": 0}, "structure_from_the_learned_potentials": {"cell_angstrom": [10.5, 10.5, 29.0], "elements": "O O O O O Si Si Si Si O Si Si O O O O O O O O Si Si O O Si Si O O O O Si O O Si Si O O Si O O Si Si Si Si O Si O O O O O O Si Si O O O Si O O O O O Si O O O O O Si O O Hf O Hf Hf Hf Hf O O O O O O O O O O O Hf O O O O O O O O O O O O O O Hf Hf Hf O O O O O Hf Hf Hf O O O O O Hf Hf Hf Hf Hf Hf O Hf O Hf Hf O O O O O Hf Hf O O Hf O O O Sc O O Sc Sc La O O O La Sc O Sc O O O O O Sc O", "tags": "01101001111001001110010101100011110000111111101110000111000000000011100122111121112121122122212112121221121221212121121212212222112211112122211211111111111111111111", "positions_angstrom": [[1.5, 6.109, 8.66], [0.317, 1.782, 11.743], [9.797, 9.924, 11.912], [9.453, 1.032, 5.333], [2.051, 5.935, 12.403], [4.208, 8.184, 6.338], [9.647, 2.476, 6.128], [6.187, 7.248, 15.063], [0.257, 8.648, 11.589], [3.862, 9.749, 10.952], [7.587, 4.08, 9.615], [3.072, 6.487, 8.527], [7.533, 4.379, 8.03], [1.697, 5.239, 18.053], [8.498, 3.562, 5.715], [2.8, 2.696, 7.652], [2.134, 1.505, 9.886], [1.14, 3.909, 10.561], [3.689, 9.675, 13.749], [9.347, 2.106, 7.691], [7.524, 4.675, 6.443], [10.148, 4.527, 10.723], [7.769, 8.031, 7.772], [4.083, 3.548, 14.266], [6.704, 9.218, 7.802], [0.193, 6.968, 9.021], [9.752, 4.789, 12.288], [3.265, 4.152, 5.568], [8.193, 6.123, 6.059], [9.105, 8.671, 5.532], [1.648, 2.459, 11.09], [2.081, 3.079, 16.557], [9.204, 0.664, 9.818], [6.653, 1.896, 11.351], [9.963, 10.041, 5.845], [0.976, 9.902, 5.325], [5.645, 8.907, 6.617], [2.952, 1.328, 8.517], [6.109, 0.455, 10.925], [2.905, 2.622, 12.097], [3.466, 6.177, 11.671], [3.375, 9.007, 12.335], [9.488, 0.916, 11.379], [4.226, 3.412, 12.666], [9.863, 5.937, 9.95], [2.338, 2.895, 6.096], [8.139, 1.599, 12.046], [4.103, 7.531, 12.334], [7.195, 5.312, 10.574], [3.351, 7.867, 7.691], [0.69, 3.065, 5.964], [9.98, 10.101, 7.467], [4.397, 5.188, 6.206], [5.025, 10.259, 9.961], [5.837, 9.098, 9.181], [3.524, 6.529, 10.08], [5.934, 4.643, 6.003], [2.359, 10.478, 5.94], [3.961, 5.355, 7.774], [3.424, 9.337, 5.518], [2.252, 0.192, 7.572], [2.692, 1.472, 5.346], [4.458, 0.77, 8.781], [8.807, 7.499, 6.665], [10.143, 7.243, 7.528], [4.354, 6.725, 5.591], [0.349, 8.284, 9.979], [9.082, 3.539, 10.038], [6.687, 2.779, 9.998], [9.003, 0.622, 8.248], [7.481, 0.161, 7.819], [9.999, 7.482, 12.427], [3.967, 5.024, 23.246], [5.117, 3.273, 23.671], [8.236, 8.541, 19.47], [5.598, 3.292, 18.366], [0.391, 6.78, 18.526], [0.477, 10.156, 17.528], [10.366, 3.283, 23.675], [1.619, 10.232, 20.027], [7.245, 4.492, 17.88], [1.612, 3.337, 19.924], [2.674, 3.281, 23.622], [6.879, 3.263, 20.059], [5.437, 5.025, 21.857], [9.556, 8.158, 17.76], [1.634, 6.829, 20.099], [5.436, 8.526, 21.854], [10.363, 10.282, 23.67], [5.477, 10.405, 18.292], [7.921, 10.28, 23.62], [7.963, 8.53, 21.663], [5.438, 1.528, 21.852], [6.98, 8.832, 17.799], [2.672, 10.278, 23.617], [4.762, 7.463, 15.795], [9.407, 3.126, 19.406], [2.716, 1.533, 21.662], [0.978, 1.445, 18.288], [2.714, 8.532, 21.658], [9.418, 10.278, 16.192], [5.114, 10.277, 23.667], [5.111, 6.775, 23.67], [5.443, 2.802, 16.35], [5.511, 6.968, 18.034], [1.302, 10.283, 22.144], [2.676, 1.517, 19.578], [7.965, 5.029, 21.665], [10.362, 6.779, 23.671], [6.973, 1.505, 18.054], [7.92, 6.783, 23.62], [9.364, 10.326, 19.17], [6.555, 3.277, 22.145], [8.284, 1.472, 19.62], [1.305, 3.283, 22.146], [4.346, 8.683, 17.959], [7.142, 8.442, 14.559], [7.966, 1.532, 21.664], [6.837, 6.812, 19.643], [7.924, 3.28, 23.622], [3.033, 5.063, 19.547], [3.964, 8.526, 23.243], [9.215, 8.53, 23.248], [8.328, 4.901, 19.506], [6.551, 6.776, 22.146], [9.218, 5.029, 23.249], [2.67, 6.782, 23.613], [3.97, 1.526, 23.246], [4.116, 6.806, 19.581], [0.549, 3.414, 17.794], [6.553, 10.278, 22.145], [0.186, 8.532, 21.858], [4.149, 3.424, 19.762], [9.504, 3.052, 16.454], [5.127, 0.105, 16.225], [4.12, 1.602, 18.094], [9.218, 1.532, 23.249], [2.965, 8.627, 19.571], [0.188, 1.535, 21.858], [2.716, 5.027, 21.66], [1.3, 6.781, 22.142], [1.579, 8.438, 18.022], [9.597, 6.198, 14.959], [0.186, 5.031, 21.856], [3.755, 9.319, 15.72], [7.02, 6.58, 16.362], [5.631, 2.582, 12.409], [5.46, 4.506, 15.393], [8.579, 4.958, 16.181], [7.684, 1.804, 15.745], [7.345, 3.914, 14.968], [6.05, 6.07, 13.971], [1.747, 8.883, 12.157], [7.781, 6.3, 12.426], [0.378, 6.001, 13.44], [4.382, 4.845, 11.913], [3.49, 1.872, 16.122], [4.715, 5.098, 17.666], [4.108, 10.343, 19.815], [9.372, 6.783, 19.898], [6.869, 10.232, 20.01], [2.194, 0.0, 16.334], [8.377, 8.565, 16.204], [9.718, 5.217, 17.912]]}, "structure_after_r2SCAN": {"cell_angstrom": [10.5, 10.5, 29.0], "elements": "O O O O O Si Si Si Si O Si Si O O O O O O O O Si Si O O Si Si O O O O Si O O Si Si O O Si O O Si Si Si Si O Si O O O O O O Si Si O O O Si O O O O O Si O O O O O Si O O Hf O Hf Hf Hf Hf O O O O O O O O O O O Hf O O O O O O O O O O O O O O Hf Hf Hf O O O O O Hf Hf Hf O O O O O Hf Hf Hf Hf Hf Hf O Hf O Hf Hf O O O O O Hf Hf O O Hf O O O Sc O O Sc Sc La O O O La Sc O Sc O O O O O Sc O", "tags": "01101001111001001110010101100011110000111111101110000111000000000011100122111121112121122122212112121221121221212121121212212222112211112122211211111111111111111111", "positions_angstrom": [[1.5, 6.109, 8.66], [0.297, 1.854, 11.728], [9.873, 9.979, 11.893], [9.453, 1.032, 5.333], [2.079, 5.981, 12.345], [4.208, 8.184, 6.338], [9.647, 2.476, 6.128], [6.588, 7.073, 14.708], [0.341, 8.717, 11.543], [3.86, 9.716, 10.87], [7.552, 4.05, 9.599], [3.072, 6.487, 8.527], [7.533, 4.379, 8.03], [2.179, 5.11, 17.606], [8.498, 3.562, 5.715], [2.8, 2.696, 7.652], [2.135, 1.558, 9.884], [1.101, 3.967, 10.551], [3.839, 9.716, 13.645], [9.347, 2.106, 7.691], [7.524, 4.675, 6.443], [10.106, 4.585, 10.732], [7.769, 8.031, 7.772], [4.255, 3.505, 14.249], [6.704, 9.218, 7.802], [0.212, 6.997, 9.012], [9.693, 4.927, 12.258], [3.265, 4.152, 5.568], [8.193, 6.123, 6.059], [9.105, 8.671, 5.532], [1.637, 2.524, 11.08], [2.924, 2.7, 16.991], [9.198, 0.666, 9.814], [6.654, 1.85, 11.319], [9.963, 10.041, 5.845], [0.976, 9.902, 5.325], [5.645, 8.907, 6.617], [2.952, 1.328, 8.517], [6.151, 0.387, 10.903], [2.86, 2.671, 12.123], [3.507, 6.178, 11.644], [3.448, 9.011, 12.29], [9.504, 0.955, 11.362], [4.236, 3.403, 12.65], [9.823, 6.0, 9.929], [2.338, 2.895, 6.096], [8.134, 1.572, 12.041], [4.17, 7.527, 12.289], [7.06, 5.318, 10.426], [3.351, 7.867, 7.691], [0.69, 3.065, 5.964], [9.98, 10.101, 7.467], [4.397, 5.188, 6.206], [5.037, 10.246, 9.934], [5.858, 9.064, 9.184], [3.555, 6.546, 10.058], [5.934, 4.643, 6.003], [2.359, 10.478, 5.94], [3.961, 5.355, 7.774], [3.424, 9.337, 5.518], [2.252, 0.192, 7.572], [2.692, 1.472, 5.346], [4.458, 0.77, 8.781], [8.807, 7.499, 6.665], [10.143, 7.243, 7.528], [4.354, 6.725, 5.591], [0.391, 8.34, 9.931], [9.056, 3.58, 10.054], [6.712, 2.706, 9.95], [9.003, 0.622, 8.248], [7.481, 0.161, 7.819], [10.05, 7.562, 12.336], [4.494, 4.86, 22.82], [5.644, 3.108, 23.245], [8.752, 8.364, 19.084], [6.128, 3.089, 18.017], [0.902, 6.634, 18.126], [0.953, 9.966, 17.303], [10.894, 3.118, 23.249], [2.117, 10.052, 19.529], [7.772, 4.318, 17.486], [2.099, 3.203, 19.553], [3.202, 3.116, 23.196], [7.402, 3.085, 19.651], [5.965, 4.86, 21.431], [10.082, 8.061, 17.443], [2.152, 6.658, 19.675], [5.964, 8.361, 21.429], [10.891, 10.117, 23.244], [6.054, 10.195, 17.954], [8.449, 10.116, 23.194], [8.491, 8.365, 21.237], [5.965, 1.363, 21.426], [7.485, 8.551, 17.435], [3.199, 10.113, 23.192], [5.162, 7.298, 15.402], [9.917, 3.018, 19.062], [3.243, 1.368, 21.236], [1.167, 1.292, 18.041], [3.242, 8.367, 21.232], [9.989, 10.061, 15.814], [5.641, 10.112, 23.241], [5.639, 6.61, 23.244], [6.014, 2.613, 15.968], [6.038, 6.786, 17.693], [1.83, 10.118, 21.718], [3.181, 1.409, 19.054], [8.492, 4.864, 21.239], [10.89, 6.614, 23.245], [7.599, 1.312, 17.644], [8.448, 6.618, 23.195], [9.866, 10.108, 18.886], [7.083, 3.112, 21.719], [8.869, 1.312, 19.227], [1.833, 3.118, 21.721], [4.887, 8.499, 17.595], [7.58, 8.225, 14.166], [8.494, 1.367, 21.238], [7.346, 6.576, 19.292], [8.451, 3.116, 23.196], [3.542, 4.881, 19.091], [4.492, 8.361, 22.817], [9.742, 8.365, 22.822], [8.822, 4.786, 19.146], [7.079, 6.612, 21.72], [9.745, 4.864, 22.823], [3.198, 6.617, 23.188], [4.497, 1.362, 22.82], [4.628, 6.617, 19.188], [1.014, 3.27, 17.572], [7.08, 10.113, 21.719], [0.714, 8.367, 21.432], [4.634, 3.24, 19.376], [10.128, 2.982, 16.032], [5.594, -0.087, 15.882], [4.883, 1.393, 17.822], [9.746, 1.367, 22.824], [3.481, 8.46, 19.157], [0.715, 1.371, 21.433], [3.243, 4.862, 21.234], [1.828, 6.616, 21.716], [2.145, 8.215, 17.552], [10.056, 6.486, 15.067], [0.714, 4.866, 21.43], [4.157, 9.137, 15.58], [7.372, 6.3, 15.954], [5.583, 2.521, 12.31], [5.975, 4.372, 15.141], [9.036, 4.811, 15.91], [8.288, 1.663, 15.353], [7.861, 3.778, 14.664], [6.461, 5.927, 13.559], [1.816, 8.908, 12.133], [7.744, 6.802, 11.86], [0.409, 6.083, 13.329], [4.365, 4.82, 11.87], [4.128, 1.656, 15.869], [5.242, 4.899, 17.296], [4.607, 10.152, 19.423], [9.895, 6.64, 19.535], [7.393, 10.074, 19.607], [2.767, -0.045, 16.298], [9.062, 8.277, 15.73], [10.198, 5.069, 17.595]]}, "run_times": ["melt and quench of 2 cells with the learned potential PET-MAD, 64 runs (164 atoms): 1,986 to 5,424 s each on 4 vCPUs (AMD EPYC, Intel Xeon).", "r²SCAN relaxation, 128 runs (164 atoms): 110 to 802 s each on 16 vCPUs (AMD EPYC, Intel Xeon).", "HSE06 single point, 4 runs (164 atoms): 373 to 626 s each on 16 vCPUs (AMD EPYC, Intel Xeon)."]}